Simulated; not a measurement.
{"formula": "Cs4Mg3H10", "space_group": "Cmce", "property": "band gap", "method": {"name": "HSE06, without phonons or spin–orbit coupling, but for the values that name the coupling", "program": "dft"}, "notes": ["HSE06's band edges were sought on its k-mesh, at points where the ground state's bands lie at or near their edges, and where its own levels pointed to a narrower gap. So a place that symmetry doesn't fix is usually taken from those bands, and is only rough.", "Coordinates of k are in the reciprocal axes of the conventional cell.", "The remaining notes are on the crystal's structure and ground state.", "The measured crystal that matches it was made under high pressure, and may be only metastable at normal pressure."], "values": {"band_gap_eV": 4.27, "gap_type": "indirect", "valence_top_at": "Γ", "conduction_bottom_at": "near k = (0.45, 0, 0)", "least_direct_gap_eV": 4.41, "least_direct_gap_at": "near k = (0.4, 0, 0)", "band_gap_with_spin_orbit_eV": 4.27}, "structure": {"cell": {"a": 6.236, "b": 14.729, "c": 13.708}, "sites": [["Cs", "8f", 0, 0.0464, 0.3609], ["Cs", "8f", 0, 0.2459, 0.1056], ["Mg", "4a", 0, 0, 0], ["Mg", "8f", 0, 0.1168, 0.8441], ["H", "8e", 0.25, 0.3918, 0.25], ["H", "8f", 0, 0.0235, 0.1416], ["H", "8f", 0, 0.2448, 0.8535], ["H", "16g", 0.2056, 0.0945, 0.9603]], "relaxed_in": "r²SCAN", "starting_structure": "a calculated one from the Materials Project"}, "ground_state": {"method": "r²SCAN", "program": "dft", "energy_above_hull_meV_per_atom": 0, "band_gap_eV": 3.76, "magnetic_order": "none"}, "notes_on_the_results": {"notes": ["Spin–orbit coupling doesn't change the gap in r²SCAN on this structure, and so is taken not to change HSE06's."], "on_the_method": {"known_error": "In our tests on crystals other than halides to which it gave 4 to 6 eV, HSE06 missed 14 measured band gaps by 0.4 eV on average, nearly always too narrow, and 28 edges of absorption by as much, either way."}}, "run_times": {"this_property": ["HSE06 single point with band energies (34 atoms, 12 k-points, bands at 6 k-points): 36 s on 16 vCPUs (AMD EPYC).", "r²SCAN+SOC single point with band energies (34 atoms, 16 k-points, with a search for the band edges over many further k-points): 21 s on 16 vCPUs (AMD EPYC).", "Together these used 15 vCPU-minutes.", "Of these, the runs added for a study of the band edges with spin–orbit coupling (methods run: r²SCAN+SOC) used 5.6 vCPU-minutes.", "A calculation may also rest on runs that weren't added for it."]}}